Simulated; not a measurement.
{"material": "amorphous Ca₇₀Mg₃₀", "nominal_atomic_percent": {"Ca": 70.0, "Mg": 30.0}, "how_its_cells_were_made": "The learned potential PET-MAD-S 1.6 cooled 6 melts of about 100 atoms (starting temperature 1300 to 1400 K) at 14 to 16 K/ps, with its pressure corrected to DFT's, to 45% of their starting temperature, and then to 300 K in a few ps. VASP, in r²SCAN at one k-point, without spin, then relaxed each glass's atoms and volume at 0 K. So fast a quench leaves more disorder than a real glass has, and the composition may really crystallise or unmix.", "cell": "Number 4 of 6. One cell's values scatter about the glass's.", "atoms_in_the_cell": {"Ca": 70, "Mg": 30}, "structure": {"method": "A learned potential's quench, relaxed in r²SCAN by VASP.", "cubic_cell_side_angstrom": 15.423, "positions_angstrom": {"Ca": [[0.16, 0.4, 13.91], [13.11, 2.02, 11.94], [4.99, 10.48, 2.93], [6.35, 9.59, 14.63], [0.45, 14.65, 3.89], [2.74, 10.8, 15.1], [8.92, 9.48, 11.85], [10.31, 14.1, 4.36], [10.97, 1.16, 8.91], [2.63, 13.28, 10.03], [5.58, 8.22, 10.53], [9.83, 1.94, 2.43], [1.7, 8.65, 6.23], [12.92, 11.57, 3.77], [8.12, 1.02, 6.1], [12.47, 10.06, 12.73], [0.21, 2.27, 1.58], [5.52, 13.19, 0.0], [8.84, 5.09, 4.39], [15.31, 12.04, 6.81], [9.09, 12.16, 14.2], [0.03, 12.18, 13.21], [1.78, 1.46, 10.85], [1.09, 5.29, 4.26], [2.03, 3.85, 7.74], [11.56, 6.44, 12.59], [7.76, 8.7, 4.74], [8.96, 14.13, 11.0], [3.97, 6.98, 13.74], [4.52, 4.39, 10.59], [1.51, 0.13, 7.25], [9.82, 5.07, 0.29], [2.54, 7.86, 1.76], [11.99, 4.83, 9.15], [14.48, 8.09, 3.3], [3.05, 2.1, 4.15], [1.26, 11.23, 3.15], [6.67, 6.81, 1.38], [9.74, 3.08, 12.46], [5.73, 11.91, 11.78], [3.45, 12.33, 6.18], [15.18, 4.68, 11.02], [6.96, 14.9, 2.78], [12.0, 14.09, 13.16], [6.16, 13.89, 8.58], [14.37, 14.36, 10.11], [11.72, 11.75, 9.3], [7.06, 12.39, 5.41], [3.82, 1.07, 0.35], [4.69, 6.39, 4.5], [7.49, 2.13, 9.7], [13.87, 13.61, 0.92], [13.09, 8.96, 6.9], [5.31, 0.41, 12.08], [6.18, 3.78, 14.15], [1.94, 7.32, 10.11], [8.3, 0.5, 14.65], [12.78, 4.38, 2.32], [8.5, 5.94, 10.16], [0.01, 10.45, 9.95], [12.97, 14.78, 6.55], [0.15, 7.87, 13.45], [5.69, 3.63, 6.7], [14.56, 2.51, 5.4], [8.79, 11.29, 2.2], [8.07, 10.21, 8.38], [6.28, 3.15, 2.59], [1.9, 3.9, 13.87], [12.41, 5.57, 5.63], [10.89, 8.16, 3.04]], "Mg": [[7.76, 6.65, 13.4], [15.04, 6.15, 7.7], [12.79, 7.42, 0.23], [11.19, 2.34, 5.53], [3.79, 13.87, 3.13], [5.15, 9.32, 6.58], [0.16, 5.74, 0.87], [2.92, 13.84, 13.31], [10.6, 14.2, 1.09], [9.93, 7.36, 6.99], [13.69, 4.28, 14.37], [4.35, 1.22, 8.67], [10.28, 10.85, 5.83], [12.8, 0.64, 3.08], [14.74, 10.1, 0.53], [2.86, 10.1, 11.93], [4.96, 15.35, 5.75], [3.38, 4.56, 1.45], [4.06, 6.63, 7.78], [12.23, 1.5, 15.37], [6.99, 6.72, 7.3], [9.79, 8.6, 15.1], [9.2, 4.07, 7.44], [11.03, 8.34, 9.6], [3.41, 10.24, 8.88], [11.8, 10.85, 0.56], [14.36, 2.18, 8.71], [1.76, 13.86, 0.78], [9.52, 13.63, 7.58], [13.84, 7.63, 10.21]]}}, "density": {"method": "The volume that VASP's r²SCAN gave after the learned potential's quench.", "known_error": "Against 31 measured amorphous metals it was 3% high on average, and its root-mean-square error in a change was 9%.", "g_per_cm3": 1.6}, "resistivity": {"method": "Calculated by the Kubo–Greenwood formula, in r²SCAN without spin, by our plane-wave PAW DFT code, at 500 eV on a shifted 3×3×3 mesh. The formula's delta function is broadened to a half-width of 0.1 eV at 1/e of its height. The conductivity is averaged over the axes. The structure is VASP's relaxed one, with no thermal motion, so the temperature enters only by the Fermi function. Spin–orbit coupling, localisation beyond the cell, and a real sample's impurities, voids and surfaces are left out.", "known_error": "It narrowly missed our bar on 93 measured amorphous metals with under 40% of Mn, Fe and Co. It was about 10% low on average, and the root-mean-square error of the logarithm was 26% (32% among films), against 53% for one constant. By a split made afterwards, the 71 that are based on transition metals give 21% against 28%, with 83% of clearly different pairs in the right order, where our bar is 85%. All ten that measure over 300 µΩ cm came out at 0.4 to 0.7 of that. Only one of the 93 held nitrogen, and none was a boride or phosphide of an early transition metal.", "cautions": ["Some of these results are doubtful; see the notes after them."], "at_300_k_microohm_cm": 60.3, "at_other_broadenings_microohm_cm": {"0.05 eV": 58.0, "0.2 eV": 72.3, "0.4 eV": 119.0}, "notes_on_the_results": {"cautions": ["Halving or doubling the broadening changes it by over a fifth, so it isn't converged.", "Among the 16 checked alloys that were calculated at under 100 µΩ cm, one constant did nearly as well as this method (27% against 24%), and so good a conductor can need a larger cell."]}}, "density_of_states": {"method": "Our sums over the same levels, in r²SCAN without spin, by our plane-wave PAW DFT code, each broadened by exp(−x²/s²) with s = 0.15 eV, and counting both spins.", "known_error": "It wasn't checked against measurements. A measured Sommerfeld coefficient is larger than the bare one, by the electrons' coupling to vibrations and spins.", "at_the_fermi_level_per_ev_and_atom": 0.97}, "run_times": ["r²SCAN ground state and Kubo–Greenwood sums in our DFT code (100 atoms): 593 s on 16 vCPUs (AMD EPYC)."]}